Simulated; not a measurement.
{"formula": "CaPt5Ge2", "space_group": "Immm", "property": "Bader charges", "method": {"name": "r²SCAN, with Bader's analysis of the density", "program": "our DFT code", "known_error": "In our tests on over 100 crystals, our DFT code's and VASP's mean charges of an element differed by 0.01 e in the median, and by about 0.3 e at most, in perchlorates, where our DFT code's match a calculation with all the electrons."}, "notes": ["Sites are numbered by element in the order of the structure's list, and are given only where an element's atoms differ by 0.05 e or more.", "A Bader charge is not an oxidation state: in a salt it's usually smaller, and in an alloy it also counts how the atoms share the space.", "Our own script averages the atoms' charges, and gives any maximum of the density on a bond between two like atoms of a non-metal or metalloid to those atoms.", "Electrons between the atoms, as in an electride, count as an atom's unless the density has a maximum there.", "The values leave out spin–orbit coupling."], "structure": {"cell": {"a": 3.911, "b": 7.189, "c": 9.824}, "sites": [["Ca", "2a", 0, 0, 0], ["Pt", "2d", 0.5, 0, 0.5], ["Pt", "8l", 0, 0.1978, 0.3551], ["Ge", "4j", 0.5, 0, 0.2486]], "relaxed_in": "r²SCAN", "starting_structure": "a calculated one from the Open Quantum Materials Database"}, "values": {"mean_charges_e": {"Ca": 1.47, "Pt": -0.54, "Ge": 0.6}, "charges_of_unlike_sites_e": {"Pt1": -0.39, "Pt2": -0.57}, "mean_basin_volumes_Å3": {"Ca": 13.3, "Pt": 19.7, "Ge": 13.1}}, "ground_state": {"method": "r²SCAN", "program": "our DFT code", "energy_above_hull_meV_per_atom": 13, "magnetic_order": "none"}, "run_times": {"this_property": ["Our DFT code, r²SCAN single point with Bader charges (8 atoms, 640 k-points): 32 s on 4 vCPUs (AMD EPYC)."]}}